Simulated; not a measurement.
{"reaction": "[Cu(C₂H₃N₃)₂(H₂O)₃]²⁺ + e⁻ ⇌ [Cu(C₂H₃N₃)₂(H₂O)]⁺ + 2 H₂O", "what": "Reduction of Cu(II) with 2 × 1,2,4-triazole, at a net charge of +2, to Cu(I), with no proton", "ligand": {"name": "1,2,4-triazole", "as_a_neutral_molecule": "C₂H₃N₃", "SMILES_without_its_movable_protons,_and_with_its_donors_numbered": "c1[n:3]c[n-:1][n:2]1"}, "about": "An equilibrium in water at 25 °C and infinite dilution, of the sort that decides what wet etches, cleans and polishes dissolve and keep in solution. A complex here has one central atom, and is given in its lowest form found, with whatever number of bound waters that has. Ions and ligands are crossed to fill series, so many of these species would really precipitate, polymerise or react further, or form too slowly to be seen, and none of that is considered.", "series": ["Reduction of M(II) with 2 × 1,2,4-triazole, at a net charge of +2, to M(I), with no proton", "Reduction of Cu(II) with 2 × L, at a net charge of +2, to Cu(I), with no proton", "Reduction of Cu(II) with n × 1,2,4-triazole, at a net charge of +2, to Cu(I), with no proton", "Reduction of Cu(II) with 2 × 1,2,4-triazole, at a net charge of q, to Cu(I), with no proton"], "method": {"solvent": "There are two models of the water, both inside a continuum. The fuller one gives each solute 12 explicit outer waters, beyond any that are bound to its centre. The other has no outer waters. The continuum has no hydrogen bonds, and hydrates small or highly charged ions too weakly, so without outer waters a reaction that neutralises charge is often too favourable by many powers of ten.", "structures": "The learned potential OrbMol-v2, with a cheap continuum and corrections from DFT, searched the number of bound waters, the donors, the protons' places, the shape and the conformation. The lowest forms were then relaxed in B3LYP-D4 by PySCF, in C-PCM water with SMD's radii, with def2-SVP on H to F, def2-TZVP on heavier atoms (less the main groups' f functions), and diffuse functions on N, chalcogens and halogens. They were ranked by their free energy in ωB97M-V, the main method, less 8 kJ/mol for each bound water, which is our estimate of its gain from outer waters. The lowest was given outer waters, as were any close second and any likely form with one or two more bound waters, which may last only among outer ones. The lowest of those was then taken, by that method and the potential's vibrations, or by DFT's own where those were in doubt. It's used in every method. The model with no outer waters uses the form from which that cluster was begun, which needn't be its own lowest. Except under its clusters, a species is described below as it is with no outer waters.", "outer_waters": "The learned potential searched about 250 arrangements of the outer waters on that form, and B3LYP-D4 relaxed the whole of the likeliest cluster in which the solute keeps its protons and ligands. Its vibrations are from one-sided differences of DFT's forces, less the potential's estimate of their anharmonic error. A solute X has the chemical potential of X(H₂O)₁₂, less that of (H₂O)₁₂ at a twelfth of the liquid's concentration. One minimum so stands for the liquid's many arrangements. Bound waters may come off as it relaxes, which leaves more than 12 outer ones, and those further ones are subtracted at water's own chemical potential. The solute's conformation isn't searched again among the waters, so it may keep an inner hydrogen bond that they would really open. A free ligand, or an ion with only water's ligands, usually has the mean of two or three independent searches. Any CCSD(T) value with outer waters is ωB97M-V's, plus what CCSD(T) changes in the reaction without them, in which each proton is for this counted as H₃O⁺ less H₂O. There is none if a species has another form among the waters.", "free_energies": "All methods share the terms for nuclear motion: a rigid rotor with B3LYP-D4's unscaled harmonic vibrations, from differences of its forces, with Grimme's free-rotor entropy for modes under about 100 cm⁻¹. Small imaginary wavenumbers, which waters' nearly free turns often give, count as real. The terms include the spin's multiplicity and the symmetry number, which for a complex and its clusters is that of its donors on the nearest ideal polyhedron, halved if it's chiral and its ligand isn't. A linear complex has the whole molecule's, if that is larger. Other forms, conformers and orbital degeneracy aren't counted. Solutes are at 1 mol/L, and water is the pure liquid.", "energies": "Final energies are single points by PySCF, in the def2-TZVPD basis with density fitting, in SMD's continuum of water at 25 °C, with SMD18's radii for Br and I and at least 2 Å for each metal. Elements past Kr have def2's scalar-relativistic core potentials, and there is no other relativity, no spin–orbit coupling and no counterpoise correction. The second continuum is C-PCM, with 1.2 times the van der Waals radii (1.32 Å for H, and at least 2.4 Å for metals) and no surface tensions. The values in a vacuum are on the same structures. There most ions with two or more negative charges don't bind their last electrons, which only the basis holds in. Open shells are unrestricted. Several fillings of the centre's open shell were tried where its levels lie close.", "water": "With outer waters, a water molecule's chemical potential is the step from (H₂O)₁₂ to (H₂O)₁₃, by the means of about 16 searches of each. Without them, it's that of one molecule in the continuum, at 55.34 mol/L.", "protons": "With outer waters, the proton's chemical potential is calculated, as the step from (H₂O)₁₂ to H⁺(H₂O)₁₂. Without them it isn't calculated: its hydration free energy is −1112.5 kJ/mol, which Tissandier and colleagues derived from measurements (as given by Kelly, Cramer and Truhlar, J. Phys. Chem. B 111, 408).", "electrons": "The electron is at the standard hydrogen electrode, with H₂ gas at 1 bar calculated in the same method.", "properties": "Charges, spins and Wiberg's bond orders are of ωB97M-V's orbitals in SMD, in intrinsic atomic orbitals that are built on the free atoms' Hartree–Fock orbitals. The frontier levels are that calculation's too, where the lowest empty one is often a diffuse state, and the dipole is about the centre of mass.", "tests": "Of 464 species that were searched again with twice the starts, 13 came out over 14 kJ/mol lower with outer waters, which is 2.5 powers of ten in a constant, and 13 as much higher. The largest fall was 25 kJ/mol. Of 925 searches of outer waters on ions that had several, 1 ended over 25 kJ/mol above their middle one, or the lower of two. Such a stray is left out, but wouldn't be noticed in a complex with a ligand, which nearly always has only one. In 189 reactions with no outer waters, ωB97M-V/def2-QZVPPD was 2.9 kJ/mol from the main method on average (4.2% of their free energies' mean size). In 189 reactions with no outer waters, ωB97M-V by Psi4 was 0.9 kJ/mol from the main method on average (1.3% of their free energies' mean size).", "runs": "The runs below include those on rival forms, whose warnings needn't apply to the forms that are used."}, "results": [{"model": "with 12 outer waters", "equation": "[Cu(C₂H₃N₃)₂(H₂O)₃]²⁺ + e⁻ ⇌ [Cu(C₂H₃N₃)₂(H₂O)]⁺ + 2 H₂O", "known_error": "Against 76 potentials that were measured, or follow from measured constants, ωB97M-V's values with 12 outer waters were 0.20 V off on average (34% of their mean size), with a mean error of +0.12. The other methods' average misses were: PBE0-D3(BJ) 0.19, r²SCAN-D4 0.31, CCSD(T) 0.08 (on 12). Between like-charged cases that differ only in the ion or the ligand, the 104 changes were off by 35% of their measured mean size, and 96% of the 83 of 0.2 V or more had the right sign. Within one oxidation state, the 46 changes were off by 14% of their measured mean size, and 100% of the 35 of 0.2 V or more had the right sign. The check of ωB97M-V, whose marks were 0.3 V, 50% and 85%, was passed. For the 13 with this case's charges, the mean error was +0.08, with a standard deviation of 0.17. For the 12 with this ion, the mean error was −0.09, with a standard deviation of 0.09. Too few have this ligand to give an error for those.", "scatter": "Independent searches of one solute's outer waters scatter by about 6 kJ/mol, which here is a standard deviation of about 0.08 in the value.", "standard potential against the hydrogen electrode, in V": {"ωB97M-V": 0.19, "PBE0-D3(BJ)": 0.39, "r²SCAN-D4": 0.12}, "agreement": "The 3 methods agree in sign, and span 0.27, or 142% of ωB97M-V's value. They share the structures and the model of the water, whose errors aren't in that spread."}, {"model": "with no outer waters", "equation": "[Cu(C₂H₃N₃)₂(H₂O)₃]²⁺ + e⁻ ⇌ [Cu(C₂H₃N₃)₂]⁺ + 3 H₂O", "known_error": "Against 76 potentials that were measured, or follow from measured constants, ωB97M-V's values with no outer waters were 0.47 V off on average (83% of their mean size), with a mean error of +0.43. The other methods' average misses were: PBE0-D3(BJ) 0.36, r²SCAN-D4 0.27, LC-ωPBE-D3(BJ) 0.44, CCSD(T) 0.29 (on 12). Between like-charged cases that differ only in the ion or the ligand, the 104 changes were off by 29% of their measured mean size, and 99% of the 83 of 0.2 V or more had the right sign. Within one oxidation state, the 46 changes were off by 18% of their measured mean size, and 100% of the 35 of 0.2 V or more had the right sign. The check of ωB97M-V, whose marks were 0.3 V, 50% and 85%, was missed. For the 13 with this case's charges, the mean error was +0.54, with a standard deviation of 0.17. For the 12 with this ion, the mean error was +0.38, with a standard deviation of 0.18. Too few have this ligand to give an error for those.", "standard potential against the hydrogen electrode, in V": {"ωB97M-V": 0.97, "PBE0-D3(BJ)": 0.8, "r²SCAN-D4": 0.6, "LC-ωPBE-D3(BJ)": 1.02}, "agreement": "The 4 methods agree in sign, and span 0.42, or 43% of ωB97M-V's value. They share the structures and the model of the water, whose errors aren't in that spread.", "in_another_continuum": {"ωB97M-V in C-PCM": 1.05}}], "free_energy's_parts_kJ_per_mol, with H₂ as the reductant": {"ωB97M-V energy in a vacuum": 678.4, "ωB97M-V SMD solvation": 448.2, "the protons' cited hydration": -1112.5, "B3LYP-D4 nuclear motion, with spin and symmetry": -107.5, "total with no outer waters": -93.4, "ωB97M-V change to the model with outer waters": 74.6, "total with 12 outer waters": -18.8}, "species": [{"species": "[Cu(C₂H₃N₃)₂(H₂O)₃]²⁺", "spin": "doublet", "spins_tried": ["doublet"], "ωB97M-V_⟨S²⟩": 0.752, "coordination_number": 5, "shape": "square pyramidal", "opposite_each_other": ["H₂O and H₂O", "ring N (like atom 1) of C₂H₃N₃ and ring N (like atom 3) of C₂H₃N₃"], "bonds_to_the_centre": [{"donor": "ring N (like atom 3) of C₂H₃N₃", "B3LYP-D4_lengths_Å": [1.975], "ωB97M-V_bond_orders": [0.25]}, {"donor": "ring N (like atom 1) of C₂H₃N₃", "B3LYP-D4_lengths_Å": [1.983], "ωB97M-V_bond_orders": [0.25]}, {"donor": "H₂O", "B3LYP-D4_lengths_Å": [2.052, 2.068, 2.261], "ωB97M-V_bond_orders": [0.17, 0.16, 0.07]}], "ωB97M-V_charges_e": {"Cu": 1.41, "C₂H₃N₃, on average": 0.19, "H₂O, on average": 0.07}, "ωB97M-V_spin_on_the_centre": 0.75, "the_ligands'_movable_protons_are_on": {"ring N (like atom 3)": 1, "ring N (like atom 1)": 1}, "most_positive_proton": {"on": "O", "ωB97M-V_charge_e": 0.44, "B3LYP-D4_bond_length_Å": 0.972}, "ωB97M-V_levels_eV": {"highest filled": -10.748, "lowest empty": -1.033}, "ωB97M-V_dipole_D": 9.32, "ωB97M-V_SMD_solvation_energy_kJ_per_mol": -784.7, "B3LYP-D4_zero_point_energy_kJ_per_mol": 521.3, "symmetry_number": 1, "searched": {"relaxations by the learned potential": 792, "constitutions ranked by DFT": 85, "forms that DFT began to relax": 11}, "other_forms": [{"form": "[Cu(C₂H₃N₃)₂(H₂O)₄]²⁺", "spin": "doublet", "shape": "octahedral", "donors": {"ring N (like atom 1) of C₂H₃N₃": 2, "H₂O": 4}, "the_ligands'_movable_protons_are_on": {"ring N (like atom 3)": 2}, "free_energy_above_it_with_no_outer_waters_kJ_per_mol": {"ωB97M-V": 7.9, "PBE0-D3(BJ)": 10.4, "r²SCAN-D4": 6.9, "LC-ωPBE-D3(BJ)": 14.5}}, {"form": "[Cu(C₂H₃N₃)₂(H₂O)₃]²⁺", "spin": "doublet", "shape": "square pyramidal", "donors": {"ring N (like atom 1) of C₂H₃N₃": 2, "H₂O": 3}, "the_ligands'_movable_protons_are_on": {"ring N (like atom 3)": 2}, "free_energy_above_it_with_no_outer_waters_kJ_per_mol": {"ωB97M-V": 5.3, "PBE0-D3(BJ)": 4.0, "r²SCAN-D4": 3.1, "LC-ωPBE-D3(BJ)": 5.0}}], "B3LYP-D4_harmonic_wavenumbers_cm⁻¹": "15 30 42 54 68 80 84 87 102 150 166 180 208 219 224 234 262 309 316 336 346 370 468 541 608 632 635 650 679 700 704 705 828 886 903 908 911 981 985 994 1024 1080 1082 1125 1161 1167 1196 1231 1293 1335 1351 1430 1446 1524 1546 1568 1578 1580 1581 1588 3284 3289 3292 3304 3439 3573 3579 3731 3758 3779 3804 3836", "B3LYP-D4_atoms_Å": "Cu 0.000 0.000 0.000; C -3.556 0.016 1.901; N -2.856 0.609 2.907; C -1.583 0.723 2.476; N -1.516 0.219 1.260; N -2.755 -0.228 0.893; H -4.619 -0.211 1.946; H -0.763 1.157 3.043; C 2.676 -0.386 -1.240; N 1.405 -0.006 -1.387; C 1.299 0.359 -2.701; N 2.433 0.223 -3.355; N 3.284 -0.248 -2.417; H 3.153 -0.748 -0.332; H 0.379 0.723 -3.154; O 1.227 0.987 1.340; O 0.569 -2.031 0.812; O -1.408 -0.516 -1.401; H -3.220 0.912 3.812; H 4.258 -0.455 -2.644; H 1.781 0.368 1.845; H 1.849 1.605 0.920; H -0.176 -2.513 1.206; H 0.934 -2.636 0.146; H -1.226 -1.358 -1.852; H -2.230 -0.647 -0.871", "forms_compared_with_outer_waters": {"about": "Each is from its own search, and as DFT left it. Their free energies are by ωB97M-V and the learned potential's vibrations, and are unsure by about 10 kJ/mol. ", "forms": [{"form": "[Cu(C₂H₃N₃)₂(H₂O)₃]²⁺", "spin": "doublet", "shape": "square pyramidal", "donors": {"ring N (like atom 1) of C₂H₃N₃": 1, "ring N (like atom 3) of C₂H₃N₃": 1, "H₂O": 3}, "the_ligands'_movable_protons_are_on": {"ring N (like atom 3)": 1, "ring N (like atom 1)": 1}, "free_energy_kJ_per_mol": 0}, {"form": "[Cu(C₂H₃N₃)₂(H₂O)₄]²⁺", "spin": "doublet", "shape": "octahedral", "donors": {"ring N (like atom 1) of C₂H₃N₃": 2, "H₂O": 4}, "the_ligands'_movable_protons_are_on": {"ring N (like atom 3)": 2}, "free_energy_kJ_per_mol": 11}]}, "its_clusters_with_outer_waters": [{"hydrogen_bonds_given_to_the_outer_waters": 7, "hydrogen_bonds_taken_from_them": 3, "ωB97M-V_charge_on_them_e": 0.4, "B3LYP-D4_bonds_to_the_centre_Å": {"ring N (like atom 3) of C₂H₃N₃": [1.984], "ring N (like atom 1) of C₂H₃N₃": [1.99], "H₂O": [2.025, 2.034, 2.32]}, "ωB97M-V_chemical_potential_less_that_with_no_outer_waters_kJ_per_mol": -24.1}], "the_first_cluster's_B3LYP-D4_atoms_Å": "Cu 0.000 0.000 0.000; C -3.268 0.449 2.354; N -2.353 0.777 3.302; C -1.145 0.661 2.712; N -1.321 0.279 1.462; N -2.663 0.144 1.228; H -4.343 0.439 2.519; H -0.190 0.854 3.193; C 2.285 -0.969 -1.624; N 1.296 -0.079 -1.500; C 1.321 0.632 -2.660; N 2.271 0.222 -3.477; N 2.868 -0.787 -2.802; H 2.573 -1.726 -0.900; H 0.638 1.447 -2.889; O 1.492 0.064 1.368; O -0.258 -2.305 -0.066; O -1.485 0.464 -1.310; H -2.543 1.061 4.293; H 3.614 -1.344 -3.263; H 1.648 -0.870 1.671; H 2.363 0.398 1.013; H -1.226 -2.484 0.052; H -0.034 -2.657 -0.961; H -1.501 -0.143 -2.108; H -2.332 0.342 -0.840; O 0.184 -3.205 -2.633; H 1.044 -3.472 -3.040; H -0.418 -3.975 -2.739; O 4.384 -2.215 -4.644; H 5.338 -2.362 -4.727; H 4.139 -1.546 -5.329; O 1.634 -2.576 1.858; H 1.275 -2.888 2.703; H 0.895 -2.664 1.206; O 3.860 0.996 0.533; H 3.878 1.495 -0.319; H 4.487 0.267 0.410; O 3.284 -0.176 -6.126; H 3.867 0.532 -6.440; H 2.878 0.172 -5.299; O 2.491 -4.107 -3.834; H 3.188 -3.490 -4.151; H 2.956 -4.733 -3.258; O 3.895 2.530 -1.762; H 3.733 2.070 -2.601; H 4.751 2.970 -1.883; O -1.438 -1.193 -3.366; H -0.737 -1.880 -3.206; H -1.275 -0.830 -4.250; O -2.919 1.498 5.906; H -2.511 0.915 6.567; H -2.620 2.390 6.149; O -3.462 -2.944 -2.521; H -2.867 -2.268 -2.913; H -2.969 -3.783 -2.648; O -2.955 -2.570 0.164; H -3.089 -1.628 0.387; H -3.209 -2.661 -0.788; O -1.764 -5.191 -2.826; H -1.827 -5.710 -3.643; H -1.773 -5.847 -2.110"}, {"species": "[Cu(C₂H₃N₃)₂]⁺", "spin": "singlet", "coordination_number": 2, "shape": "linear", "bonds_to_the_centre": [{"donor": "ring N (like atom 3) of C₂H₃N₃", "B3LYP-D4_lengths_Å": [1.894, 1.894], "ωB97M-V_bond_orders": [0.27, 0.27]}], "ωB97M-V_charges_e": {"Cu": 0.7, "C₂H₃N₃, on average": 0.15}, "the_ligands'_movable_protons_are_on": {"ring N (like atom 1)": 2}, "most_positive_proton": {"on": "N", "ωB97M-V_charge_e": 0.391, "B3LYP-D4_bond_length_Å": 1.021}, "ωB97M-V_levels_eV": {"highest filled": -9.615, "lowest empty": 0.879}, "ωB97M-V_dipole_D": 5.13, "ωB97M-V_SMD_solvation_energy_kJ_per_mol": -244.2, "B3LYP-D4_zero_point_energy_kJ_per_mol": 326.2, "symmetry_number": 2, "searched": {"relaxations by the learned potential": 792, "constitutions ranked by DFT": 55, "forms that DFT began to relax": 11}, "other_forms": [{"form": "[Cu(C₂H₃N₃)₂]⁺", "spin": "singlet", "shape": "linear", "donors": {"ring N (like atom 3) of C₂H₃N₃": 1, "ring N (like atom 1) of C₂H₃N₃": 1}, "the_ligands'_movable_protons_are_on": {"ring N (like atom 1)": 1, "ring N (like atom 3)": 1}, "free_energy_above_it_with_no_outer_waters_kJ_per_mol": {"ωB97M-V": 3.9, "PBE0-D3(BJ)": 4.5, "r²SCAN-D4": 2.8, "LC-ωPBE-D3(BJ)": 4.7}}, {"form": "[Cu(C₂H₃N₃)₂]⁺", "spin": "singlet", "shape": "linear", "donors": {"ring N (like atom 3) of C₂H₃N₃": 1, "ring N (like atom 1) of C₂H₃N₃": 1}, "the_ligands'_movable_protons_are_on": {"ring N (like atom 1)": 2}, "free_energy_above_it_with_no_outer_waters_kJ_per_mol": {"ωB97M-V": 8.3, "PBE0-D3(BJ)": 7.4, "r²SCAN-D4": 6.8, "LC-ωPBE-D3(BJ)": 8.4}}], "B3LYP-D4_harmonic_wavenumbers_cm⁻¹": "8i 39 40 139 142 207 223 226 362 648 650 668 670 700 702 899 903 907 908 984 985 1028 1030 1084 1085 1166 1166 1196 1196 1290 1291 1325 1326 1426 1426 1518 1518 1575 1576 3280 3280 3289 3289 3581 3581", "B3LYP-D4_atoms_Å": "Cu 0.000 0.000 0.000; C -2.484 -1.023 1.199; N -1.762 -0.691 0.083; C -2.581 -0.963 -0.938; N -3.724 -1.431 -0.438; N -3.685 -1.478 0.911; H -2.107 -0.922 2.215; H -2.375 -0.836 -1.999; C 2.897 0.024 -0.293; N 1.760 0.695 -0.082; C 2.155 2.000 0.061; N 3.457 2.152 -0.050; N 3.903 0.897 -0.272; H 3.009 -1.046 -0.455; H 1.466 2.823 0.246; H 4.897 0.705 -0.399; H -4.552 -1.732 -0.954", "forms_compared_with_outer_waters": {"about": "Each is from its own search, and as DFT left it. Their free energies are by ωB97M-V and the learned potential's vibrations, and are unsure by about 10 kJ/mol. ", "forms": [{"form": "[Cu(C₂H₃N₃)₂(H₂O)]⁺", "spin": "singlet", "shape": "T-shaped", "donors": {"ring N (like atom 3) of C₂H₃N₃": 2, "H₂O": 1}, "the_ligands'_movable_protons_are_on": {"ring N (like atom 1)": 2}, "free_energy_kJ_per_mol": 0}, {"form": "[Cu(C₂H₃N₃)₂]⁺", "spin": "singlet", "shape": "linear", "donors": {"ring N (like atom 3) of C₂H₃N₃": 2}, "the_ligands'_movable_protons_are_on": {"ring N (like atom 1)": 2}, "free_energy_kJ_per_mol": 1}, {"form": "[Cu(C₂H₃N₃)₂]⁺", "spin": "singlet", "shape": "linear", "donors": {"ring N (like atom 3) of C₂H₃N₃": 1, "ring N (like atom 1) of C₂H₃N₃": 1}, "the_ligands'_movable_protons_are_on": {"ring N (like atom 1)": 1, "ring N (like atom 3)": 1}, "free_energy_kJ_per_mol": 10}]}, "its_clusters_with_outer_waters": [{"its_form_in_this_cluster": {"form": "[Cu(C₂H₃N₃)₂(H₂O)]⁺", "spin": "singlet", "shape": "T-shaped", "donors": {"ring N (like atom 3) of C₂H₃N₃": 2, "H₂O": 1}, "the_ligands'_movable_protons_are_on": {"ring N (like atom 1)": 2}}, "hydrogen_bonds_given_to_the_outer_waters": 3, "hydrogen_bonds_taken_from_them": 2, "ωB97M-V_charge_on_them_e": 0.11, "B3LYP-D4_bonds_to_the_centre_Å": {"ring N (like atom 3) of C₂H₃N₃": [1.921, 1.922], "H₂O": [2.366]}, "ωB97M-V_chemical_potential_less_that_with_no_outer_waters_kJ_per_mol": 16.4}], "the_first_cluster's_B3LYP-D4_atoms_Å": "Cu 0.000 0.000 0.000; C -2.916 0.575 0.184; N -1.897 -0.305 -0.041; C -2.514 -1.473 -0.262; N -3.828 -1.292 -0.169; N -4.101 0.000 0.114; H -2.772 1.632 0.398; H -2.040 -2.426 -0.479; C 2.924 0.232 0.065; N 1.728 0.830 0.134; C 2.024 2.149 0.320; N 3.322 2.372 0.367; N 3.876 1.151 0.205; H 3.111 -0.830 -0.080; H 1.276 2.933 0.421; H 4.923 1.027 0.198; H -4.602 -2.004 -0.257; O 0.723 -2.234 -0.292; H 0.387 -2.757 0.478; H 0.271 -2.609 -1.062; O -0.123 -3.665 1.885; H 0.212 -3.270 2.704; H -1.101 -3.729 2.013; O -3.679 -4.816 -0.268; H -4.476 -4.277 -0.476; H -3.050 -4.618 -0.978; O -2.880 -3.849 2.151; H -3.153 -4.165 1.249; H -3.133 -2.913 2.175; O -6.836 0.442 0.290; H -5.844 0.418 0.229; H -7.088 1.374 0.208; O -5.846 -3.116 -0.387; H -6.514 -2.618 -0.917; H -6.267 -3.262 0.504; O 4.927 4.646 0.740; H 4.318 3.872 0.631; H 4.653 5.069 1.568; O -5.075 -4.809 3.570; H -5.000 -4.543 4.498; H -4.239 -4.503 3.146; O -7.403 -0.813 2.689; H -7.206 -0.315 1.859; H -6.794 -0.449 3.349; O -7.668 -1.425 -1.574; H -7.452 -1.120 -2.468; H -7.422 -0.676 -0.980; O 6.600 0.917 0.251; H 6.984 0.695 -0.611; H 6.943 1.825 0.464; O -6.978 -3.474 2.038; H -6.325 -3.898 2.642; H -7.091 -2.548 2.356; O 7.386 3.453 0.857; H 7.730 3.524 1.760; H 6.519 3.935 0.870"}], "run_times": ["a search by a learned potential (OrbMol-v2, with a cheap continuum), with single points by B3LYP-D4 in C-PCM water in PySCF, 2 runs (23 to 29 atoms): 575 to 729 s each on 16 vCPUs (AMD EPYC, Intel Xeon).", "relaxation of the likeliest forms by B3LYP-D4 in C-PCM water, in PySCF, 3 runs (23 to 29 atoms): 100 to 1,208 s each on 16 vCPUs (AMD EPYC, Intel Xeon).", "a search by a learned potential (OrbMol-v2, with a cheap continuum), with single points and forces by B3LYP-D4 in C-PCM water in PySCF, 4 runs (23 to 29 atoms): 516 to 1,318 s each on 16 vCPUs (AMD EPYC).", "a search by a learned potential (OrbMol-v2, with a cheap continuum), with single points by B3LYP-D4 in C-PCM water in PySCF (3 atoms): 18 s on 8 vCPUs (AMD EPYC).", "relaxation of the likeliest forms by B3LYP-D4 in C-PCM water, in PySCF (3 atoms): 17 s on 4 vCPUs (AMD EPYC).", "vibrations by B3LYP-D4 in C-PCM water, in PySCF, 2 runs (2 to 3 atoms): 5 to 7 s each on 4 vCPUs (AMD EPYC).", "def2-TZVPD single points in PySCF, in four functionals in SMD water, and in ωB97M-V also in C-PCM and a vacuum, 8 runs (2 to 23 atoms): 5 to 1,460 s each on 4 vCPUs (AMD EPYC).", "def2-TZVPD single points in PySCF, in four functionals in SMD water, and in ωB97M-V also in C-PCM and a vacuum, 4 runs (26 to 29 atoms): 822 to 1,445 s each on 8 vCPUs (AMD EPYC, Intel Xeon).", "vibrations by B3LYP-D4 in C-PCM water, in PySCF, 5 runs (17 to 26 atoms): 221 to 1,538 s each on 16 vCPUs (AMD EPYC, Intel Xeon).", "vibrations by B3LYP-D4 in C-PCM water, in PySCF (29 atoms): 972 s on 32 vCPUs (AMD EPYC).", "a search of outer waters by a learned potential (OrbMol-v2, with a cheap continuum), 5 runs (53 to 65 atoms): 708 to 1,344 s each on 32 vCPUs (AMD EPYC, Intel Xeon).", "relaxation with outer waters by B3LYP-D4 in C-PCM water, in PySCF, 2 runs (62 to 65 atoms): 1,371 to 1,459 s each on 32 vCPUs (AMD EPYC).", "def2-TZVPD single points in PySCF, in three functionals in SMD water, 5 runs (53 to 65 atoms): 727 to 2,024 s each on 32 vCPUs (AMD EPYC, Intel Xeon).", "vibrations with outer waters by B3LYP-D4 in C-PCM water, in PySCF, 8 runs (56 to 62 atoms): 1,868 to 4,222 s each on 32 vCPUs (AMD EPYC, Intel Xeon).", "relaxation of the likeliest forms by B3LYP-D4 in C-PCM water, in PySCF, 3 runs (20 to 23 atoms): 112 to 897 s each on 8 vCPUs (AMD EPYC, Intel Xeon).", "a search for forms with more bound waters by a learned potential (OrbMol-v2, with a cheap continuum), with single points by B3LYP-D4 in C-PCM water in PySCF (23 atoms): 124 s on 8 vCPUs (Intel Xeon).", "relaxation with outer waters by B3LYP-D4 in C-PCM water, in PySCF, 3 runs (53 to 56 atoms): 851 to 1,418 s each on 16 vCPUs (AMD EPYC, Intel Xeon).", "relaxation by B3LYP-D4 in C-PCM water, in PySCF (2 atoms): 17 s on 4 vCPUs (AMD EPYC)."]}